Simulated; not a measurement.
{"subject": "ZnSe with Na on 1.56% of the Zn sites (3.4×10²⁰ cm⁻³)", "series": ["Dopants on 1.56% of the Zn sites of ZnSe (3.4×10²⁰ cm⁻³)", "Na on Zn in ZnSe"], "host": {"name": "ZnSe", "space_group": "F-43m", "conventional_vectors_ang": {"a": [5.667, 0.0, 0.0], "b": [0.0, 5.667, 0.0], "c": [0.0, 0.0, 5.667]}, "about": "Its lattice was relaxed beforehand in our DFT code, with r²SCAN.", "conduction_edge_at": "Γ", "valence_edge_at": "Γ"}, "cell": {"about": "One neutral dopant in a periodic cell with the undoped lattice, so the dopants form an ordered array, all of them substitutional, with no pairs, clusters or compensating defects. It doesn't show whether so much can be dissolved, or how much of it would be active in a real sample. In particular, one neutral dopant can't form a negative DX centre by taking another's electron.", "formula": "Zn63Se64Na", "nearest_dopants_apart_ang": 16.0, "vectors_ang": [[0.0, 11.333, 11.333], [11.333, 0.0, 11.333], [11.333, 11.333, 0.0]]}, "structure": {"method": "r²SCAN in VASP 6.6.1 (our patched build), on a k-mesh of 3×3×3, through Γ, with our own optimiser. PBEsol first relaxed 6 starts with no symmetry in a cell of 64 atoms: the dopant on its site, with its neighbours moved out or in, with a bond broken in either of two ways, and shaken. r²SCAN then relaxed the lowest few there, each with the symmetry that it nearly had, and the best once more with no symmetry and a bond stretched. The lowest, and up to three others that might be lower at this concentration, were then relaxed in this cell. A form with less symmetry is taken only if it's lower by about 0.03 eV. In r²SCAN, a dopant whose valence differs from the replaced atom's began with a moment, and unless one is given lost it, or was lower without it. A hybrid's own relaxation, which wasn't run, might trap a carrier that this leaves free.", "site": "Zn site, beside 4 Se", "point_group": "-43m", "keeps_the_site's_symmetry": true, "dopant's_move_ang": 0.0, "bonds_ang": ["Se 2.662", "Se 2.662", "Se 2.662", "Se 2.662"], "the_replaced_atom's_bonds_ang": ["Se 2.454", "Se 2.454", "Se 2.454", "Se 2.454"], "atoms_near_the_dopant_ang": ["Na 0.000 0.000 0.000", "Se 1.537 -1.537 -1.537", "Se -1.537 -1.537 1.537", "Se 1.537 1.537 1.537", "Se -1.537 1.537 -1.537", "Zn 2.852 2.852 0.022", "Zn -2.852 -2.852 0.022", "Zn 2.852 0.022 2.852", "Zn -0.022 -2.852 2.852", "Zn -2.852 0.022 -2.852", "Zn -0.022 2.852 -2.852", "Zn 0.022 2.852 2.852", "Zn -2.852 -0.022 2.852", "Zn -2.852 2.852 -0.022", "Zn 0.022 -2.852 -2.852", "Zn 2.852 -0.022 -2.852", "Zn 2.852 -2.852 -0.022"]}, "lattice_strain": {"method": "r²SCAN in VASP 6.6.1 (our patched build): the doped cell's stress, less the undoped cell's and corrected for the plane waves' cutoff and the forces left on its atoms, over the host's stiffness. This is the strain that would free the cell, to first order, averaged over the dopant's orientations. It includes the free carriers' own effect. The bands below are at the undoped lattice, and the gap's further change is the undoped host's under this strain, in r²SCAN.", "known_error": "Against measured lattices, for 17 dopants in Si, Ge, diamond, GaAs, GaSb and two oxides, the median error in the strain over the dopants' density was 0.25 Å³, or 9%, with every sign right, which passed our check. In those oxides, Nb's in SrTiO₃ was 1% too large, and Sn's in In₂O₃ 37% too small. It has no layered host.", "mean_linear_strain_percent": 0.143, "linear_strain_over_the_dopants'_density_ang3": 4.16, "gap's_further_change_eV": -0.018}, "bands": {"method": "Each method is a self-consistent run in VASP 6.6.1 (our patched build) on the structure above, with a Gaussian smearing of 0.08 eV and no spin–orbit coupling. Our own script unfolds its orbitals by projecting them on the host's Bloch states. A doped cell's band edge is where most of the weight of the host's edge state has gone, so the dopant's own states may lie in the gap beyond it. Where the dopant splits degenerate states, an edge or valley is the mean of those that fold onto one k-point of the cell. Changes are from the same cell with no dopant, and an edge's own shift is against the mean potential at the cores of the host's atoms beyond the dopant's neighbours. A share on an atom is that of the weight within all the atoms' spheres. Carriers count as free where over half of their orbital (or 35%, if that gives a whole number of them) lies on the host's few states nearest the edge, or nearly all on its nearest dozen, and the edge itself holds some. Two filled orbitals that share one such state evenly count as one. The plane waves reach 430 eV, with the PAW files Na_pv, Se_GW and Zn_GW. The undoped host's Fermi surface for that many carriers comes from fine k-meshes of its primitive cell, in the same method, at 0 K, and gives the rigid bands' values. The unfolded band's shift and slope at 4 pairs of k-points then give the values with the dopant, and those with the same carriers in a uniform background in its place. Those points lie away from the array's Bragg planes, on HSE06's surface for the nearest of 0.5, 1, 2 or 3 carriers in the cell. An ordered array also slows an orbital just by mixing in the host's states that it folds nearby, as a random alloy wouldn't. So the slope is divided by that which the same mixture of up to 14 of the nearest would have in the rigid bands. The Fermi level and the edges keep the array's repulsion between those states, except among nearly level ones, whose mean is taken. The optical mass is ne²/ε₀ωp², with ωp unscreened, so a measured plasma edge lies lower by about √ε∞. It has no enhancement by phonons. None of these functionals has the carriers' dynamical screening, which narrows a real doped crystal's gap, and only the hybrid has part of their exchange. The absorption edge is the lowest vertical transition that the carriers don't block, whether or not it's allowed, with no excitons or band tails. The band that holds no carriers is taken to shift as its edge does.", "known_error": "The masses missed our check against measured plasma energies: for 10 pairs of host and dopant, HSE06's median error was 32%, and the meta-GGAs' 19 to 34%. In HSE06, Mo in In₂O₃ got no mass, and counts as a miss. P in Ge was within 1%, Sn in In₂O₃ about 10% too light, C in GaAs 45% too heavy, and Nb in SrTiO₃ 65% too light. Two labs' masses for Al in ZnO themselves differ by a factor of 1.8. The rise of the absorption edge, or of the Fermi level over the valence edge, missed our check: for 10 donors in oxides and GaN, HSE06's was always above the measured one, by a median of 0.24 eV, or 82%, and the meta-GGAs' by 0.23 to 0.29 eV. It had the right order in 39 of the 41 pairs of one lab's samples that differ by over 0.05 eV. The gap's narrowing by carriers missed our check: for Si in β-Ga₂O₃ and Zn in GaAs, HSE06 gave only about 12% of that inferred from measurements, and the meta-GGAs about 5%. In our tests on F in ZnO and Al in Si, a cutoff of 620 eV with finer grids moved the meta-GGAs' change of gap, Fermi level and mass by at most 1%. For Al in 54 atoms of Si, a finer k-mesh moved HSE06's by 3%, 1% and under 1%. The array's shape matters. For 147 dopants in two shapes of cell, scaled to one concentration, r²SCAN's change of gap differed by a median of 0.012 eV (28% of it), and for one in ten by over 0.04 eV, or more than its own size. Between two shapes of cell, for 120 donors and acceptors in r²SCAN, the dopant's effect on the Fermi level differed by a median of 0.006 eV (2% of its depth), and for one in ten by over 0.04 eV (9%). Its effect on the mass differed by under 4% of the mass for nine in ten. ", "r²SCAN, a meta-GGA": {"k_mesh": "3×3×3, through Γ", "spin": "It was started with a moment, and lost it.", "outcome": "Each dopant gives 1 free hole to the host's valence band, or 3.4×10²⁰ cm⁻³.", "undoped_gap_eV": 1.85, "gap_change_eV": -0.001, "conduction_edge": {"shift_eV": 0.051, "weight_kept_percent": 98, "on_the_dopant_percent": 0.1}, "valence_edge": {"shift_eV": 0.053, "weight_kept_percent": 91, "on_the_dopant_percent": 0.1, "split_between": [{"shift_eV": -0.265, "weight_percent": 8}, {"shift_eV": 0.053, "weight_percent": 90}]}, "free_holes": {"with_the_dopant": {"fermi_level_below_the_valence_edge_eV": 0.08, "fermi_level_below_the_conduction_edge_eV": 1.929, "absorption_edge's_rise_eV": 0.156, "optical_mass_in_electron_masses": 0.778, "unscreened_plasma_energy_eV": 0.78}, "undoped_in_a_uniform_background": {"gap_change_eV": 0.009, "fermi_level_below_the_valence_edge_eV": 0.091, "absorption_edge's_rise_eV": 0.178, "optical_mass_in_electron_masses": 0.67, "unscreened_plasma_energy_eV": 0.841}, "undoped_with_rigid_bands": {"fermi_level_below_the_valence_edge_eV": 0.091, "absorption_edge's_rise_eV": 0.168, "optical_mass_in_electron_masses": 0.668, "unscreened_plasma_energy_eV": 0.842, "states_at_the_fermi_level_per_eV_cm3": 5.7e+21}, "rigid_bands'_change_with_spin_orbit_coupling": {"fermi_level's_depth_eV": 0.066, "optical_mass_percent": 16}}, "band_at_the_fermi_surface": {"slope_over_the_undoped_band's": 0.86, "at_each_pair_of_k_points": [0.87, 0.86, 0.86, 0.85], "with_only_the_seven_nearest_put_down_to_the_array": 0.85, "with_the_array's_own_slowing": 0.81, "weight_kept_percent": 83, "on_the_dopant_percent": 0.2, "on_the_replaced_atom_when_undoped_percent": 0.3}}, "TASK, a meta-GGA made for band gaps": {"k_mesh": "3×3×3, through Γ", "spin": "It was started with a moment, and lost it.", "outcome": "Each dopant gives 1 free hole to the host's valence band, or 3.4×10²⁰ cm⁻³.", "undoped_gap_eV": 2.81, "gap_change_eV": -0.004, "conduction_edge": {"shift_eV": 0.046, "weight_kept_percent": 97, "on_the_dopant_percent": 0.0}, "valence_edge": {"shift_eV": 0.051, "weight_kept_percent": 91, "on_the_dopant_percent": 0.1, "split_between": [{"shift_eV": -0.277, "weight_percent": 8}, {"shift_eV": 0.051, "weight_percent": 90}]}, "free_holes": {"with_the_dopant": {"fermi_level_below_the_valence_edge_eV": 0.081, "fermi_level_below_the_conduction_edge_eV": 2.886, "absorption_edge's_rise_eV": 0.151, "optical_mass_in_electron_masses": 0.787, "unscreened_plasma_energy_eV": 0.776}, "undoped_in_a_uniform_background": {"gap_change_eV": 0.012, "fermi_level_below_the_valence_edge_eV": 0.092, "absorption_edge's_rise_eV": 0.178, "optical_mass_in_electron_masses": 0.671, "unscreened_plasma_energy_eV": 0.84}, "undoped_with_rigid_bands": {"fermi_level_below_the_valence_edge_eV": 0.092, "absorption_edge's_rise_eV": 0.166, "optical_mass_in_electron_masses": 0.669, "unscreened_plasma_energy_eV": 0.841, "states_at_the_fermi_level_per_eV_cm3": 5.7e+21}}, "band_at_the_fermi_surface": {"slope_over_the_undoped_band's": 0.85, "at_each_pair_of_k_points": [0.86, 0.85, 0.85, 0.85], "with_only_the_seven_nearest_put_down_to_the_array": 0.84, "with_the_array's_own_slowing": 0.8, "weight_kept_percent": 83, "on_the_dopant_percent": 0.1, "on_the_replaced_atom_when_undoped_percent": 0.4}}, "LAK, a meta-GGA made for gaps and bonding": {"k_mesh": "3×3×3, through Γ", "spin": "It was started with a moment, and lost it.", "outcome": "Each dopant gives 1 free hole to the host's valence band, or 3.4×10²⁰ cm⁻³.", "undoped_gap_eV": 2.322, "gap_change_eV": -0.006, "conduction_edge": {"shift_eV": 0.048, "weight_kept_percent": 98, "on_the_dopant_percent": 0.1}, "valence_edge": {"shift_eV": 0.054, "weight_kept_percent": 91, "on_the_dopant_percent": 0.1, "split_between": [{"shift_eV": -0.265, "weight_percent": 8}, {"shift_eV": 0.054, "weight_percent": 90}]}, "free_holes": {"with_the_dopant": {"fermi_level_below_the_valence_edge_eV": 0.079, "fermi_level_below_the_conduction_edge_eV": 2.395, "absorption_edge's_rise_eV": 0.148, "optical_mass_in_electron_masses": 0.803, "unscreened_plasma_energy_eV": 0.768}, "undoped_in_a_uniform_background": {"gap_change_eV": 0.006, "fermi_level_below_the_valence_edge_eV": 0.089, "absorption_edge's_rise_eV": 0.171, "optical_mass_in_electron_masses": 0.693, "unscreened_plasma_energy_eV": 0.827}, "undoped_with_rigid_bands": {"fermi_level_below_the_valence_edge_eV": 0.089, "absorption_edge's_rise_eV": 0.165, "optical_mass_in_electron_masses": 0.691, "unscreened_plasma_energy_eV": 0.828, "states_at_the_fermi_level_per_eV_cm3": 5.8e+21}}, "band_at_the_fermi_surface": {"slope_over_the_undoped_band's": 0.86, "at_each_pair_of_k_points": [0.87, 0.86, 0.86, 0.86], "with_only_the_seven_nearest_put_down_to_the_array": 0.85, "with_the_array's_own_slowing": 0.81, "weight_kept_percent": 83, "on_the_dopant_percent": 0.2, "on_the_replaced_atom_when_undoped_percent": 0.4}}, "no_result": {"HSE06": "It wasn't run in this cell."}, "agreement": "The methods agree on the number of free carriers. At the undoped lattice the gap changes by no more than 0.01 eV in r²SCAN, TASK and LAK. Against the rigid bands', the optical mass rises in r²SCAN, TASK and LAK."}, "run_times": ["PBEsol relaxation of a doped cell in VASP, 6 runs (64 atoms): 433 to 961 s each on 8 vCPUs (AMD EPYC, Intel Xeon).", "r²SCAN relaxation of a doped cell in VASP, 4 runs (64 to 128 atoms): 1,216 to 8,114 s each on 32 vCPUs (AMD EPYC).", "r²SCAN bands of the doped cell in VASP, 2 runs (128 atoms): 4,809 to 5,316 s each on 32 vCPUs (AMD EPYC, Intel Xeon).", "r²SCAN bands of the undoped cell in VASP (128 atoms): 2,644 s on 32 vCPUs (Intel Xeon).", "r²SCAN bands of the undoped cell with carriers in a uniform background in VASP (128 atoms): 3,876 s on 32 vCPUs (AMD EPYC).", "TASK bands of the doped cell in VASP (128 atoms): 11,700 s on 32 vCPUs (Intel Xeon).", "TASK bands of the undoped cell in VASP (128 atoms): 9,332 s on 32 vCPUs (AMD EPYC).", "TASK bands of the undoped cell with carriers in a uniform background in VASP (128 atoms): 6,078 s on 32 vCPUs (AMD EPYC).", "LAK bands of the doped cell in VASP (128 atoms): 4,774 s on 32 vCPUs (AMD EPYC).", "LAK bands of the undoped cell in VASP (128 atoms): 3,837 s on 32 vCPUs (Intel Xeon).", "LAK bands of the undoped cell with carriers in a uniform background in VASP (128 atoms): 3,460 s on 32 vCPUs (AMD EPYC).", "r²SCAN stress of the doped cell in VASP (128 atoms): 5,030 s on 32 vCPUs (AMD EPYC).", "r²SCAN stress of the undoped cell in VASP (128 atoms): 3,725 s on 32 vCPUs (AMD EPYC)."]}